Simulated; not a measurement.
{"formula": "CuAu3F9", "space_group": "C222_1", "property": "magnetic ordering temperature, exchange couplings and magnons", "method": {"name": "r²SCAN fit to collinear orders' energies, with a classical Monte Carlo", "program": "The DFT code and UppASD 6.0.2", "known_error": "Our tests had too few crystals with such spins to give its error."}, "notes": ["These values belong to the calculated collinear order, which may well not be the real one, and another order would have others.", "The couplings are from the energies of collinear orders, with the relaxed crystal held. 15 runs were made, in cells of up to 52 atoms. The k-meshes have 30 to 75 points.", "The Curie–Weiss temperature is much rougher than an ordering temperature, and can have the wrong sign where couplings compete.", "With the same couplings, quantum spins S would have mean-field and Curie–Weiss temperatures (S + 1)/S times as large as these classical ones.", "The values leave out spin–orbit coupling.", "The remaining notes are on the crystal's structure and ground state.", "r²SCAN can choose the wrong magnetic order, or give one to a crystal that really has none."], "caution": "Some of these results are doubtful; see the notes after them.", "values": {"curie_temperature_K": null}, "structure": {"cell": {"a": 9.136, "b": 12.258, "c": 6.788}, "sites": [["Cu", "4a", 0.2452, 0, 0], ["Au", "4a", 0.7507, 0, 0], ["Au", "8c", 0.0075, 0.2527, 0.5586], ["F", "4b", 0, 0.2811, 0.25], ["F", "8c", 0.0588, 0.1035, -0.0041], ["F", "8c", 0.0797, 0.4028, 0.5829], ["F", "8c", 0.2432, 0.1429, 0.3841], ["F", "8c", 0.2453, 0.4297, 0.2546]], "relaxed_in": "r²SCAN", "starting_structure": "a calculated one from the Alexandria database"}, "ground_state": {"method": "r²SCAN", "program": "dft", "energy_above_hull_meV_per_atom": 65, "magnetic_order": "ferromagnetic", "kind_of_order_is_decided_in_this_method": false}, "notes_on_the_results": {"notes": ["This fit gave KCuF₃ five times its measured temperature, so with spins on Cu none of the figures below is given as a value.", "They are fitted to E = −Σ J e·e over pairs of unit vectors, so a positive J favours parallel spins. There are 6 couplings, out to 9.1 Å, which take in those of longer bonds. Of the couplings, 1 is too small to tell from none, and taken as none. The fit misses the energies by 0.01 meV per spin, where those energies span 1.9 meV per spin. The spins are Cu 1.0 μB, by the orders' net moments.", "The chief couplings in meV, each with the first atom's number of such neighbours: Cu–Cu −0.04 (2 at 5.62 Å), −0.01 (2 at 5.76 Å), +0.49 (2 at 6.79 Å), +0.02 (4 at 7.01 Å), +0.23 (4 at 7.64 Å).", "All of one atom's couplings add up to: Cu +1.85 meV.", "Cooled in UppASD, the model ends in another collinear order, 0.04 meV per spin below this order. That gain is 3.9% of the cooled state's energy. In that state the Cu–Cu pairs at 5.62 Å that are parallel in this order have a mean cosine of −1.00, and the Cu–Cu pairs at 7.01 Å that are parallel in this order have a mean cosine of −1.00.", "In a classical Monte Carlo (UppASD) the cooled state orders at 5.3 K, against 7.4 K in mean field. That state isn't the collinear order that was calculated. The Curie–Weiss temperature is +7.1 K for these classical spins.", "The remaining notes are on the crystal's structure and ground state.", "The magnetic order is undecided, since the lowest states are too close to rank with confidence.", "Without a U, the gap in r²SCAN of a compound with moments on an open d shell can be several times too narrow."]}, "run_times": {"this_property": ["r²SCAN single point, 15 runs (spin-polarised): from 28 s (26 atoms, 75 k-points) to 88 s (52 atoms, 30 k-points) on 16 vCPUs (AMD EPYC), summing to 12 min.", "UppASD, classical Heisenberg Monte Carlo temperature scan with the model's ground state (2 spins and 14 couplings per cell, supercells of some thousands of spins): 25 s on 16 vCPUs (AMD EPYC).", "Together these used 3.3 vCPU-hours."]}}